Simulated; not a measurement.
{"formula": "CaLaCu2Ge4", "space_group": "Amm2", "property": "plasma frequency and Fermi velocity", "method": {"name": "r²SCAN", "program": "The DFT code and BoltzTraP2 26.3.1", "known_error": "In our tests on 28 metals, its plasma frequencies missed the measured ones by 13% in the median and were mostly too high, most of all in the magnets Fe and FeSn, at 1.7 and 2.6 times the measured."}, "notes": ["BoltzTraP2 interpolated the bands from 4155 irreducible k-points. The sums over the Fermi surface are at 300 K, without spin–orbit coupling. The plasma frequency is Drude's, unscreened. All electrons are taken to have one mean free path λ, which isn't calculated. Correlations that make electrons heavier are left out."], "structure": {"cell": {"a": 4.154, "b": 4.336, "c": 17.457}, "sites": [["Ca", "2a", 0, 0, 0], ["La", "2b", 0.5, 0, 0.2105], ["Cu", "2a", 0, 0, 0.7814], ["Cu", "2b", 0.5, 0, 0.4291], ["Ge", "2a", 0, 0, 0.3551], ["Ge", "2a", 0, 0, 0.6446], ["Ge", "2b", 0.5, 0, 0.5647], ["Ge", "2b", 0.5, 0, 0.8575]], "relaxed_in": "r²SCAN", "starting_structure": "a calculated one from the Open Quantum Materials Database"}, "values": {"plasma_frequency_eV": 4.03, "rms_fermi_velocity_1e5_m_per_s": 6.5, "resistivity_times_mean_free_path_1e-16_ohm_m2": 20.9, "lowest_plasma_frequency_eV": 2.84, "highest_plasma_frequency_eV": 4.54, "resistivity_times_mean_free_path_along_best_axis_1e-16_ohm_m2": 17.2, "resistivity_times_mean_free_path_along_worst_axis_1e-16_ohm_m2": 33.1}, "ground_state": {"method": "r²SCAN", "program": "dft", "energy_above_hull_meV_per_atom": 28, "magnetic_order": "none"}, "notes_on_the_results": {"notes": ["The plasma frequency is 4.54 eV along a, 4.49 along b and 2.84 along c, with a root mean square of 4.03. On their own k-mesh, these sums have 0.29 states per eV and atom at the Fermi level.", "The resistivity times λ is 17.2 × 10⁻¹⁶ Ω m² along a, 18.1 along b and 33.1 along c, with a harmonic mean of 20.9."]}, "run_times": {"this_property": ["r²SCAN single point with band energies (8 atoms, 270 k-points, bands at 88 k-points): 17 s on 4 vCPUs (AMD EPYC).", "r²SCAN single point with band energies, 10 runs (8 atoms, 270 k-points): from 13 s (bands at 220 k-points) to 52 s (bands at 1,539 k-points) on 16 vCPUs, summing to 5.0 min.", "BoltzTraP2, band interpolation and Boltzmann transport, 4 runs (8 atoms): from 3 s (4 bands, 88 irreducible k-points) to 19 s (6 bands, 1,539 irreducible k-points) on 4 vCPUs (Intel Xeon), summing to 31 s.", "BoltzTraP2, band interpolation and Boltzmann transport (8 atoms, 6 bands, 4,155 irreducible k-points): 97 s on 32 vCPUs (AMD EPYC).", "Together these used 2.2 vCPU-hours."]}}